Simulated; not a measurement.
{"material": "ZrO2 with Ge on 6.25% of the cation sites, with the dopants filling adjacent cation planes in turn, normal to the polar phase's b axis, stress-free", "series": ["ZrO2 with 2 Ge on cation sites, in a cell of 32 formula units, stress-free: the dopants' arrangement changes", "ZrO2 with 2 X on cation sites, in a cell of 32 formula units, with the dopants filling adjacent cation planes in turn, normal to the polar phase's b axis, stress-free: the element X changes", "ZrO2 with n Ge on cation sites, in a cell of 32 formula units, with the dopants filling adjacent cation planes in turn, normal to the polar phase's b axis, stress-free: the number n changes"], "method": "Plane-wave PAW DFT in our DFT code, with static nuclei, in a neutral periodic cell of 32 formula units, Zr30Ge2O64. Structures were searched with the learned potential PET-MAD, which also proposed the steps, and relaxed on r²SCAN+rVV10's forces at the k-point (¼, ¼, ¼). Values in r²SCAN, PBEsol and LDA are each relaxed again in that functional, on its own lattice, and HSE06's are single points on the r²SCAN+rVV10 structures. Energies, gaps and charges are taken on four k-points that include Γ, after a search for lower electronic states, which also tries spin in the main method, and in the others if the gap is narrow. A gap is between the last filled and the first empty level there, a defect's included. The smooth cutoff is centred at 570 eV, or 510 eV in HSE06. The cell's edges are free and its angles held, but for the monoclinic phase's own. The polar phase's long axis is a, its polar and spacer layers alternate along b, and its polar axis is c. Space groups are those of the pure oxides. Each phase was tested for a plateau by relaxing its atoms further, towards 0.001 eV/Å, and then its cell if they moved, and any fall of over 0.5 meV per formula unit was kept. Coordinations are Hoppe's effective ones, with their weighted bond lengths. The search for the tetragonal phase leans against forms in which Hf and Zr lose their eighth bond, and of two searches for a sevenfold phase, one that keeps it whole is preferred to one that half collapses. Two cells' levels are lined up by the mean electrostatic potential at their O atoms. There is no vibrational, surface or interface energy.", "known_errors": ["The checks against measurements give mean differences, for r²SCAN+rVV10 unless another method is named. Our marks were set beforehand. A value's is in brackets, and changes between compositions or stresses have to be within 50% of their size, with 80% going the right way.", "The polar phase's lattice constants, against measured ones of HfO2 with Ce, Y or Zr and of ZrO2: 0.6% off on 16 values (mark 1%). This met our marks.", "The HSE06 gap, against a film of Hf0.5Zr0.5O2: 6% too high on 1 value (mark 10%). This met our marks.", "The tetragonal phase's energy over the monoclinic's at 0 K, against the heats of that change in hot HfO2 and ZrO2: 28% too high on 2 values (mark 30%); the change is 98% off. This missed our marks.", "Whether the dopants with which one lab found a high remanent polarisation (Y, La, Sr, Ba, Nd, Sm and Er) favour polar over monoclinic HfO2, at 6.25%, more than those with a low one (Al, Ga, In, Mg, Co and Ni): 42 of 42 pairs go the right way. This met our marks. The order within either group wasn't tested.", "Which way HfO2's phases move with more Y, Sr, Ba, Mg or Ce, against experiment: 5 of 6 go the right way. This met our marks. The wrong one is Mg's.", "Other dopants weren't checked, nor the effects of vacancies or strain.", "VASP's r²SCAN+rVV10 differs by 6% on 23 energies (of 36 meV per formula unit on average).", "In undoped crystals, on 33 energies (of 47 meV per formula unit on average), the differences from the RPA are 6% for r²SCAN+rVV10, 33% for r²SCAN, 13% for PBEsol, 35% for LDA and 50% for HSE06.", "A doped cell's stress-free phases are searched twice, the second time harder. So a lower form may remain.", "Another quasi-random arrangement of the dopants changed 84 energies between phases by 24% on average, and 28 meV per formula unit at most."], "energy_over_the_polar_phase_meV_per_formula_unit": {"monoclinic (P2₁/c)": {"r²SCAN+rVV10": -27.7, "r²SCAN": -42.5, "PBEsol": -45.4, "LDA": -32.9, "HSE06": -55.8, "methods_agree_on_the_sign": "yes"}, "antipolar orthorhombic (Pbca)": {"r²SCAN+rVV10": 11.0, "r²SCAN": 19.8, "PBEsol": 9.6, "LDA": 3.5, "HSE06": 26.2, "methods_agree_on_the_sign": "yes"}, "tetragonal (P4₂/nmc)": {"r²SCAN+rVV10": -44.7, "r²SCAN": -37.2, "PBEsol": -39.7, "LDA": -62.0, "HSE06": -34.9, "methods_agree_on_the_sign": "yes"}}, "lowest_of_these": {"r²SCAN+rVV10": "tetragonal", "r²SCAN": "monoclinic", "PBEsol": "monoclinic", "LDA": "tetragonal", "HSE06": "monoclinic"}, "changes": {"from": "ZrO2 with Ge on 6.25% of the cation sites, stress-free", "the polar phase's own energy, in meV per formula unit": {"r²SCAN+rVV10": -5.3, "r²SCAN": -5.7, "PBEsol": -4.2, "LDA": -4.6, "HSE06": -6.7, "methods_agree_on_the_sign": "yes"}, "the monoclinic (P2₁/c) phase's energy over the polar phase's, in meV per formula unit": {"r²SCAN+rVV10": 0.5, "r²SCAN": -0.1, "PBEsol": 0.5, "LDA": 1.8, "HSE06": 0.0, "methods_agree_on_the_sign": "too close to tell"}, "the antipolar orthorhombic (Pbca) phase's energy over the polar phase's, in meV per formula unit": {"r²SCAN+rVV10": -2.5, "r²SCAN": -2.1, "PBEsol": -3.1, "LDA": -3.0, "HSE06": -1.0, "methods_agree_on_the_sign": "too close to tell"}, "the tetragonal (P4₂/nmc) phase's energy over the polar phase's, in meV per formula unit": {"r²SCAN+rVV10": -24.8, "r²SCAN": -22.3, "PBEsol": -24.2, "LDA": -28.8, "HSE06": -21.4, "methods_agree_on_the_sign": "yes"}, "the polar phase's gap, in eV": {"r²SCAN+rVV10": 0.11, "r²SCAN": 0.09, "PBEsol": 0.2, "LDA": 0.21, "HSE06": 0.11, "methods_agree_on_the_sign": "yes"}, "the polar phase's last filled and first empty levels, in eV": {"HSE06": [0.03, 0.14]}}, "phases": {"polar orthorhombic (Pca2₁)": {"search": "PET-MAD relaxed 51 starts, of which 41 kept this phase, and r²SCAN+rVV10 refined 2.", "r²SCAN+rVV10": {"a_b_c_A": [5.285, 5.052, 5.075], "volume_per_cation_site_A3": 33.87, "by_element": {"Ge": {"coordination": 4.8, "bond_A": 1.867, "bader_charge_e": 2.5}, "Zr": {"coordination": 6.5, "bond_A": 2.135, "bader_charge_e": 2.69}, "O": {"coordination": 3.1, "bond_A": 2.109, "bader_charge_e": -1.34}}, "mean_anion_shifts_from_fluorite_A": {"tetragonal_along_a": 0.377, "polar_along_c": 0.227, "antipolar_along_c": 0.227}, "rms_shift_from_the_pure_phase_A": 0.16}, "r²SCAN": {"a_b_c_A": [5.305, 5.063, 5.088]}, "PBEsol": {"a_b_c_A": [5.27, 5.041, 5.063]}, "LDA": {"a_b_c_A": [5.219, 5.009, 5.026]}, "gap_eV": {"r²SCAN+rVV10": 4.42, "r²SCAN": 4.43, "PBEsol": 3.86, "LDA": 3.88, "HSE06": 5.55}}, "monoclinic (P2₁/c)": {"search": "PET-MAD relaxed 51 starts, of which 51 kept this phase, and r²SCAN+rVV10 refined 2.", "r²SCAN+rVV10": {"a_b_c_A": [5.358, 5.129, 5.153], "angles_deg": [90.0, 90.0, 98.9], "volume_per_cation_site_A3": 34.97, "by_element": {"Ge": {"coordination": 5.0, "bond_A": 1.883, "bader_charge_e": 2.52}, "Zr": {"coordination": 6.5, "bond_A": 2.131, "bader_charge_e": 2.68}, "O": {"coordination": 3.2, "bond_A": 2.113, "bader_charge_e": -1.34}}}, "r²SCAN": {"a_b_c_A": [5.373, 5.142, 5.167], "angles_deg": [90.0, 90.0, 99.0]}, "PBEsol": {"a_b_c_A": [5.334, 5.119, 5.161], "angles_deg": [90.0, 90.0, 99.3]}, "LDA": {"a_b_c_A": [5.281, 5.079, 5.127], "angles_deg": [90.0, 90.0, 99.2]}, "gap_eV": {"r²SCAN+rVV10": 4.14, "r²SCAN": 4.19, "PBEsol": 3.42, "LDA": 3.31, "HSE06": 5.23}, "last_filled_and_first_empty_levels'_shifts_from_the_polar_phase_eV": {"HSE06": [0.02, -0.31]}}, "antipolar orthorhombic (Pbca)": {"search": "PET-MAD relaxed 51 starts, of which 51 kept this phase, and r²SCAN+rVV10 refined 2.", "r²SCAN+rVV10": {"a_b_c_A": [5.232, 5.025, 5.064], "volume_per_cation_site_A3": 33.28, "by_element": {"Ge": {"coordination": 5.8, "bond_A": 1.939, "bader_charge_e": 2.5}, "Zr": {"coordination": 6.8, "bond_A": 2.146, "bader_charge_e": 2.69}, "O": {"coordination": 3.3, "bond_A": 2.127, "bader_charge_e": -1.34}}}, "r²SCAN": {"a_b_c_A": [5.242, 5.038, 5.078]}, "PBEsol": {"a_b_c_A": [5.223, 5.016, 5.054]}, "LDA": {"a_b_c_A": [5.184, 4.98, 5.013]}, "gap_eV": {"r²SCAN+rVV10": 4.13, "r²SCAN": 4.13, "PBEsol": 3.49, "LDA": 3.56, "HSE06": 5.24}, "last_filled_and_first_empty_levels'_shifts_from_the_polar_phase_eV": {"HSE06": [-0.02, -0.33]}}, "tetragonal (P4₂/nmc)": {"search": "PET-MAD relaxed 51 starts, of which 51 kept this phase, and r²SCAN+rVV10 refined 2.", "r²SCAN+rVV10": {"a_b_c_A": [5.173, 5.073, 5.074], "volume_per_cation_site_A3": 33.29, "by_element": {"Ge": {"coordination": 4.0, "bond_A": 1.781, "bader_charge_e": 2.49}, "Zr": {"coordination": 6.8, "bond_A": 2.156, "bader_charge_e": 2.7}, "O": {"coordination": 3.1, "bond_A": 2.106, "bader_charge_e": -1.34}}, "rms_shift_from_the_pure_phase_A": 0.16, "share_of_Hf_and_Zr_with_eight_bonds_of_those_that_vacancies_allow": 1}, "r²SCAN": {"a_b_c_A": [5.201, 5.081, 5.084]}, "PBEsol": {"a_b_c_A": [5.146, 5.064, 5.063]}, "LDA": {"a_b_c_A": [5.051, 5.051, 5.029]}, "gap_eV": {"r²SCAN+rVV10": 4.65, "r²SCAN": 4.65, "PBEsol": 4.09, "LDA": 4.13, "HSE06": 5.81}, "last_filled_and_first_empty_levels'_shifts_from_the_polar_phase_eV": {"HSE06": [-0.16, 0.1]}}, "non-polar orthorhombic (Pbcn)": {"search": "PET-MAD relaxed 51 starts, of which 50 kept this phase, and r²SCAN+rVV10 refined 2.", "not_found": "In r²SCAN+rVV10 it relaxed to a structure nearer to the tetragonal phase. It ended 0.16 Å rms from the pure tetragonal phase, with 0 atoms over 0.7 Å from its sites, and 7% of the way to the monoclinic phase. That end lies at -44.7 meV per formula unit from the polar phase."}}, "r²SCAN+rVV10_structure_of_the_polar_phase": {"cell_A": [[10.57, 0.0, 0.0], [0.0, 10.104, 0.0], [0.0, 0.0, 10.149]], "fractional_positions": {"Ge": "0.0210 0.9939 0.0044; 0.0210 0.9939 0.5044", "Zr": "0.9865 0.2376 0.2454; 0.9865 0.2376 0.7454; 0.0118 0.5069 0.9998; 0.0118 0.5069 0.4998; 0.9878 0.7485 0.2504; 0.9878 0.7485 0.7504; 0.2355 0.0067 0.2572; 0.2355 0.0067 0.7572; 0.2610 0.2450 0.0083; 0.2610 0.2450 0.5083; 0.2332 0.5094 0.2494; 0.2332 0.5094 0.7494; 0.2641 0.7416 0.0002; 0.2641 0.7416 0.5002; 0.5104 0.0108 0.9999; 0.5104 0.0109 0.4999; 0.4860 0.2474 0.2509; 0.4860 0.2474 0.7509; 0.5161 0.5086 0.9987; 0.5161 0.5086 0.4987; 0.4849 0.7419 0.2495; 0.4849 0.7419 0.7495; 0.7313 0.0053 0.2464; 0.7313 0.0053 0.7464; 0.7663 0.2414 0.9910; 0.7663 0.2414 0.4910; 0.7410 0.5070 0.2478; 0.7410 0.5070 0.7478; 0.7631 0.7480 0.0009; 0.7631 0.7481 0.5009", "O": "0.1484 0.1534 0.1505; 0.0925 0.1245 0.3978; 0.1484 0.1534 0.6505; 0.0925 0.1245 0.8978; 0.0727 0.4066 0.1683; 0.1778 0.4010 0.4188; 0.0727 0.4066 0.6683; 0.1778 0.4010 0.9188; 0.1363 0.6469 0.1279; 0.1109 0.6409 0.3771; 0.1363 0.6469 0.6279; 0.1109 0.6409 0.8771; 0.0687 0.9128 0.1592; 0.1709 0.8996 0.4211; 0.0687 0.9128 0.6592; 0.1709 0.8996 0.9211; 0.3902 0.1103 0.1303; 0.3539 0.1131 0.3808; 0.3902 0.1103 0.6303; 0.3539 0.1131 0.8808; 0.3247 0.3512 0.1733; 0.4302 0.3449 0.4269; 0.3247 0.3512 0.6733; 0.4302 0.3449 0.9269; 0.3878 0.6103 0.1245; 0.3623 0.6084 0.3754; 0.3878 0.6103 0.6245; 0.3623 0.6084 0.8754; 0.3173 0.8457 0.1729; 0.4249 0.8486 0.4198; 0.3173 0.8457 0.6729; 0.4249 0.8486 0.9198; 0.6417 0.1425 0.1222; 0.6044 0.1406 0.3740; 0.6417 0.1425 0.6222; 0.6044 0.1406 0.8740; 0.5741 0.4081 0.1733; 0.6803 0.4069 0.4190; 0.5741 0.4081 0.6733; 0.6803 0.4069 0.9190; 0.6403 0.6421 0.1247; 0.6126 0.6440 0.3750; 0.6403 0.6421 0.6247; 0.6126 0.6440 0.8750; 0.5673 0.9040 0.1695; 0.6772 0.9086 0.4224; 0.5673 0.9040 0.6695; 0.6772 0.9086 0.9224; 0.9045 0.1022 0.0937; 0.8456 0.1294 0.3441; 0.9045 0.1022 0.5937; 0.8456 0.1294 0.8441; 0.8265 0.3454 0.1611; 0.9273 0.3541 0.4100; 0.8265 0.3454 0.6611; 0.9273 0.3541 0.9100; 0.8903 0.6119 0.1268; 0.8628 0.6216 0.3755; 0.8903 0.6119 0.6268; 0.8628 0.6216 0.8754; 0.8203 0.8429 0.1763; 0.9296 0.8665 0.4238; 0.8203 0.8429 0.6763; 0.9296 0.8665 0.9238"}}, "run_times": ["one phase's search with PET-MAD, and its r²SCAN+rVV10 relaxations in our DFT code, 10 runs (96 atoms): 204 to 400 s each on 8 vCPUs (AMD EPYC, AMD EPYC 9755, Intel Xeon).", "tighter r²SCAN+rVV10 relaxations of the phases in our DFT code, 4 runs (96 atoms): 55 to 181 s each on 8 vCPUs (AMD EPYC, Intel Xeon).", "r²SCAN+rVV10 single points in our DFT code, with a search for lower electronic states and Bader charges (96 atoms): 4,769 s on 8 vCPUs (Intel Xeon).", "the phases, bands and saddle relaxed again in r²SCAN, in our DFT code, with steps from PET-MAD (96 atoms): 1,438 s on 8 vCPUs (AMD EPYC).", "tighter r²SCAN relaxations of the phases in our DFT code (96 atoms): 255 s on 8 vCPUs (AMD EPYC).", "r²SCAN single points in our DFT code, with a search for lower electronic states (96 atoms): 1,120 s on 8 vCPUs (AMD EPYC 9755).", "the phases, bands and saddle relaxed again in PBEsol, in our DFT code, with steps from PET-MAD (96 atoms): 1,269 s on 8 vCPUs (Intel Xeon).", "tighter PBEsol relaxations of the phases in our DFT code (96 atoms): 125 s on 8 vCPUs (AMD EPYC).", "PBEsol single points in our DFT code, with a search for lower electronic states (96 atoms): 118 s on 8 vCPUs (AMD EPYC).", "the phases, bands and saddle relaxed again in LDA, in our DFT code, with steps from PET-MAD (96 atoms): 1,357 s on 8 vCPUs (Intel Xeon).", "tighter LDA relaxations of the phases in our DFT code (96 atoms): 547 s on 8 vCPUs (Intel Xeon).", "LDA single points in our DFT code, with a search for lower electronic states (96 atoms): 240 s on 8 vCPUs (Intel Xeon).", "HSE06 single points in our DFT code, with a search for lower electronic states (96 atoms): 1,297 s on 16 vCPUs (AMD EPYC)."]}